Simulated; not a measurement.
{"material": "amorphous C₅₇Si₃₂H₁₁ at 2.362 g/cm³", "family": "covalent amorphous films", "design": {"base": "C", "second": "Si", "second_percent": 32, "third": "H", "third_percent": 11, "fourth": null, "fourth_percent": 0, "packing": 90}, "nominal_atomic_percent": {"C": 57.0, "H": 11.0, "Si": 32.0}, "method": "One cell of this glass, which learned potentials quenched from the melt and DFT then relaxed. One cell's values scatter about the glass's. Springs hindered gas molecules from forming while it was hot, and where there is Si they also hinder any O from bonding to C or H. The density is an input. So fast a quench leaves far more dangling bonds than a real film has, and the composition may really crystallise or unmix. VASP then calculated the cells in r²SCAN+rVV10 at one k-point, without spin. A cell counts as relaxed if no force is over 0.15 eV/Å. A learned potential proposes how the ions follow a strain or a field, and directions in which it slides are pinned. That can leave one cell's modulus a fifth too high. The moduli are Voigt's averages, an upper bound. Neighbours are counted within 0.4 Å of the sum of their covalent radii but not across four-membered rings, and their means are over the atoms other than hydrogen. The mean bond length averages each kind of bond's median, and leaves out bonds to hydrogen. The formation energy is from the elements' crystals and molecules, whose runs had their own cutoff and k-meshes, with no correction. The electrons' responses are plain r²SCAN's. The spectrum is of independent electrons on a finer mesh, with the empty bands raised by HSE06's shift. The index is at 633 nm, from ε∞ in a finite field, with that spectrum's dispersion. A defect's absorption can pull a cell's index below √ε∞.", "check_against_measurements": {"summary": "Against measurements on deposited films, at their measured densities, this method's mean error, and its root-mean-square error in a change, were: Young's modulus 15% high and 31% (9 cases, and 4 with no value); index 31% high and 76% (10 cases, and 7 with no value); dielectric constant κ 4% low and 23% (13 cases, and 1 with no value). Over amorphous materials of all sorts, they were 1% high and 2% for 50 bond lengths, and 1% high and 13% for 53 coordination numbers. The index did no better than predicting no change. No formation energy or thermal conductivity was compared.", "properties": {"Young's modulus": {"bar": "missed, with an error in a change of 31%, against a bar of 22% and 143% for predicting no change", "least_change_taken_as_resolved": "37%"}, "dielectric constant κ": {"bar": "missed, with an error in a change of 23%, against a bar of 15% and 40% for predicting no change", "least_change_taken_as_resolved": "27%"}, "mean bond length": {"bar": "missed, with an error in a change of 2.7% among films, against a bar of 2% and 22% for predicting no change", "least_change_taken_as_resolved": "4%"}, "mean coordination number": {"bar": "missed, with an error in a change of 13% (15% among films), against a bar of 10% and 69% for predicting no change", "least_change_taken_as_resolved": "17%"}}, "failed": {"refractive index": "an error in a change of 76%, against a bar of 3.5% and 18% for predicting no change"}}, "atoms_in_the_cell": {"C": 62, "H": 12, "Si": 35}, "density_g_per_cm3": 2.362, "youngs_modulus_gpa": 208.41, "mean_coordination": 3.814, "mean_bond_length_angstrom": 1.832, "formation_energy_ev_per_atom": 0.361, "pressure_gpa": -5.061, "bulk_modulus_gpa": 109.091, "shear_modulus_gpa": 88.19, "electronic_dielectric_constant": 7.024, "hse06_gap_between_levels_at_gamma_ev": 1.295, "failures": [], "structure_from_the_learned_potential": {"cubic_cell_side_angstrom": 10.694, "positions_angstrom": {"C": [[4.003, 4.565, 0.911], [3.954, 4.58, 10.101], [8.615, 2.749, 0.129], [4.559, 2.414, 6.58], [9.792, 4.004, 3.117], [7.988, 5.994, 0.176], [9.868, 4.606, 1.703], [9.536, 2.484, 6.18], [6.403, 0.663, 9.793], [9.381, 6.547, 0.47], [2.721, 7.47, 3.122], [10.013, 6.008, 1.644], [8.973, 10.467, 9.243], [10.372, 7.51, 4.891], [4.809, 1.828, 1.652], [6.598, 0.766, 4.875], [7.432, 7.123, 5.673], [6.615, 4.23, 5.596], [4.569, 8.055, 0.829], [1.071, 5.345, 8.266], [3.911, 6.986, 0.121], [0.144, 2.856, 6.298], [3.525, 6.31, 3.125], [7.97, 10.514, 2.933], [5.632, 9.606, 3.171], [2.463, 0.882, 4.485], [5.646, 6.247, 9.148], [9.209, 5.343, 10.171], [0.139, 6.895, 2.434], [5.639, 1.214, 2.592], [6.096, 0.064, 8.338], [1.671, 3.189, 2.051], [4.557, 6.001, 9.895], [7.461, 4.095, 3.01], [9.152, 1.871, 1.329], [0.922, 8.712, 0.119], [2.598, 6.492, 0.333], [6.484, 10.663, 2.276], [9.545, 7.822, 8.677], [7.112, 3.289, 0.104], [8.672, 4.751, 3.794], [4.871, 6.093, 2.548], [5.672, 1.594, 4.035], [7.936, 7.858, 8.561], [8.066, 0.9, 4.088], [8.752, 9.816, 0.058], [6.254, 5.341, 8.148], [6.071, 9.945, 4.709], [0.16, 10.131, 2.756], [8.202, 8.977, 3.344], [4.068, 3.589, 3.837], [6.066, 8.296, 0.658], [7.406, 2.553, 7.898], [4.697, 3.327, 9.548], [1.133, 9.766, 7.545], [8.72, 9.89, 6.475], [1.458, 5.024, 4.871], [9.196, 5.319, 6.887], [5.955, 6.638, 3.318], [5.13, 5.233, 1.504], [4.382, 5.741, 5.866], [9.579, 4.031, 0.273]], "H": [[0.999, 9.769, 0.357], [1.703, 8.873, 7.807], [10.216, 2.143, 1.385], [1.528, 8.515, 9.929], [1.515, 10.605, 8.124], [4.072, 2.806, 8.837], [3.8, 2.097, 7.298], [3.924, 6.531, 6.464], [1.325, 9.977, 6.494], [10.475, 7.971, 5.871], [5.209, 9.804, 5.368], [5.173, 10.173, 8.312]], "Si": [[10.021, 9.482, 7.895], [9.369, 0.053, 1.666], [6.894, 7.254, 10.024], [6.501, 3.738, 9.051], [6.814, 10.053, 0.447], [6.955, 4.733, 1.279], [5.204, 4.323, 6.753], [3.292, 5.075, 4.521], [10.046, 8.545, 3.313], [8.559, 2.538, 2.97], [10.061, 5.951, 8.522], [8.185, 3.689, 6.567], [7.647, 9.713, 8.048], [7.607, 6.45, 7.36], [3.966, 1.966, 4.794], [1.073, 6.673, 4.044], [6.191, 1.421, 6.902], [6.653, 8.126, 2.587], [1.574, 7.514, 1.418], [3.839, 9.014, 2.446], [3.52, 3.179, 2.097], [5.995, 3.482, 4.028], [0.821, 1.598, 4.963], [9.362, 0.721, 5.433], [9.822, 8.269, 10.466], [8.966, 6.145, 5.09], [0.831, 3.844, 0.611], [5.573, 2.101, 0.015], [1.967, 10.532, 3.094], [6.078, 6.09, 5.028], [8.174, 1.512, 9.329], [0.813, 3.548, 3.64], [0.633, 4.651, 6.642], [2.095, 5.12, 9.8], [7.644, 8.91, 5.178]]}}, "structure_relaxed_by_dft": {"cubic_cell_side_angstrom": 10.694, "positions_angstrom": {"C": [[3.778, 4.842, 0.848], [3.93, 4.628, 10.007], [8.61, 2.741, 0.131], [4.577, 2.423, 6.574], [9.778, 3.97, 3.163], [7.961, 5.97, 0.185], [9.784, 4.583, 1.756], [9.51, 2.493, 6.149], [6.427, 0.677, 9.776], [9.333, 6.561, 0.522], [2.681, 7.473, 3.152], [9.926, 6.001, 1.72], [9.005, 10.483, 9.217], [10.337, 7.521, 4.898], [4.798, 1.921, 1.639], [6.597, 0.783, 4.841], [7.429, 7.158, 5.692], [6.649, 4.248, 5.573], [4.517, 8.082, 0.767], [1.064, 5.361, 8.253], [3.919, 7.01, 0.075], [0.135, 2.851, 6.302], [3.629, 6.417, 3.254], [7.945, 10.516, 2.91], [5.612, 9.634, 3.158], [2.469, 0.891, 4.452], [5.66, 6.274, 9.101], [9.195, 5.335, 10.21], [0.119, 6.838, 2.476], [5.617, 1.259, 2.57], [6.109, 0.057, 8.319], [1.658, 3.284, 2.072], [4.539, 6.053, 9.801], [7.429, 4.106, 2.954], [9.129, 1.863, 1.336], [1.023, 8.483, 0.126], [2.743, 6.158, 0.542], [6.466, 10.692, 2.257], [9.586, 7.823, 8.677], [7.115, 3.281, 0.101], [8.647, 4.821, 3.663], [4.875, 6.082, 2.55], [5.661, 1.617, 4.02], [7.971, 7.864, 8.58], [8.039, 0.883, 4.078], [8.788, 9.819, 0.044], [6.294, 5.341, 8.137], [6.064, 9.967, 4.7], [0.16, 10.111, 2.716], [8.184, 8.972, 3.314], [4.062, 3.657, 3.847], [6.052, 8.323, 0.631], [7.415, 2.561, 7.9], [4.711, 3.373, 9.545], [1.17, 9.752, 7.518], [8.736, 9.896, 6.458], [1.465, 5.012, 4.885], [9.207, 5.308, 6.864], [5.918, 6.652, 3.362], [5.071, 5.25, 1.503], [4.402, 5.745, 5.971], [9.554, 4.035, 0.32]], "H": [[1.234, 9.534, 0.335], [1.73, 8.863, 7.828], [10.199, 2.129, 1.418], [1.568, 8.215, 9.905], [1.565, 10.62, 8.054], [4.11, 2.827, 8.828], [3.807, 2.108, 7.287], [3.95, 6.511, 6.61], [1.356, 9.905, 6.45], [10.401, 7.989, 5.882], [5.198, 9.842, 5.366], [5.172, 10.179, 8.288]], "Si": [[10.054, 9.487, 7.887], [9.373, 0.041, 1.651], [6.906, 7.266, 10.027], [6.514, 3.741, 9.053], [6.822, 10.06, 0.425], [6.873, 4.737, 1.243], [5.247, 4.298, 6.769], [3.321, 5.126, 4.614], [10.041, 8.543, 3.296], [8.515, 2.519, 2.964], [10.067, 5.965, 8.542], [8.181, 3.679, 6.582], [7.667, 9.713, 8.045], [7.641, 6.465, 7.372], [3.969, 1.991, 4.772], [1.051, 6.667, 4.083], [6.209, 1.423, 6.895], [6.617, 8.14, 2.576], [1.628, 7.303, 1.473], [3.81, 9.076, 2.405], [3.518, 3.32, 2.07], [5.987, 3.511, 4.013], [0.845, 1.602, 5.018], [9.347, 0.735, 5.44], [9.853, 8.244, 10.492], [8.941, 6.191, 5.111], [0.832, 3.765, 0.573], [5.567, 2.119, 10.692], [1.943, 10.524, 3.081], [6.069, 6.109, 5.074], [8.193, 1.512, 9.33], [0.815, 3.561, 3.686], [0.6, 4.652, 6.64], [2.084, 5.018, 9.727], [7.64, 8.93, 5.157]]}}, "run_times": ["melt and quenches on learned NEPs in LAMMPS, and an anneal on PET-MAD-S 1.6, 6 runs (107 to 110 atoms): 3,047 to 4,116 s each on 4 vCPUs (AMD EPYC, Intel Xeon).", "r²SCAN+rVV10 relaxation in VASP, 6 runs (107 to 110 atoms): 311 to 672 s each on 16 vCPUs (AMD EPYC, Intel Xeon).", "r²SCAN response to a field in VASP (109 atoms): 1,821 s on 16 vCPUs (AMD EPYC).", "r²SCAN+rVV10 force constants in VASP (109 atoms): 440 s on 16 vCPUs (Intel Xeon).", "r²SCAN+rVV10 elastic constants in VASP, 6 runs (107 to 110 atoms): 717 to 1,628 s each on 16 vCPUs (AMD EPYC).", "HSE06 levels in VASP, 4 runs (107 to 109 atoms): 78 to 796 s each on 16 vCPUs (AMD EPYC, Intel Xeon).", "r²SCAN optical spectrum in VASP, 4 runs (107 to 109 atoms): 407 to 624 s each on 16 vCPUs (AMD EPYC).", "r²SCAN response to a field in VASP, with no result, 3 runs: 38 to 58 s each on 16 vCPUs (AMD EPYC, Intel Xeon)."]}